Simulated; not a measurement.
{"formula": "BaAu6In4", "space_group": "P-6", "property": "Mössbauer parameters", "of": {"nucleus": "197Au"}, "method": {"name": "r²SCAN", "program": "dft", "known_error": "Those of linear gold(I) were 11 to 38% too small, and those of square-planar gold(III) up to 1.9 mm/s off, most of all where the measured one is near zero."}, "notes": ["Spin–orbit coupling is left out, which can move the gradients at and beside Au and In. In our tests it moved some heavy elements' by next to nothing, and Bi's in Bi₂Se₃ by over half.", "The line was fitted to shifts from −1.47 to +2.45 mm/s, so one outside that range may be further off."], "caution": "Some of these results are doubtful; see the notes after them.", "values": {"sites": {"Au1": {"isomer_shift_mm_per_s": null, "quadrupole_splitting_mm_per_s": 1.42, "Vzz_1e21_V_per_m2": 13.3, "asymmetry": 0.24, "Vzz_axis": "at right angles to c"}, "Au2": {"isomer_shift_mm_per_s": null, "quadrupole_splitting_mm_per_s": 0.84, "Vzz_1e21_V_per_m2": 7.94, "asymmetry": 0.01, "Vzz_axis": "at right angles to c"}}}, "structure": {"cell": {"a": 7.848, "c": 4.626}, "sites": [["Ba", "1a", 0, 0, 0], ["Au", "3j", 0.4835, 0.0949, 0], ["Au", "3k", 0.1328, 0.4011, 0.5], ["In", "1c", "1/3", "2/3", 0], ["In", "3k", 0.4049, 0.2825, 0.5]], "relaxed_in": "r²SCAN", "starting_structure": "a calculated one from the Alexandria database"}, "ground_state": {"method": "r²SCAN", "program": "dft", "energy_above_hull_meV_per_atom": 34, "magnetic_order": "none"}, "notes_on_the_results": {"notes": ["The parameters are for atoms at rest. Velocities are for the γ ray of 77.3 keV. The splitting has the sign of eQVzz, for the ground level's tabulated quadrupole moment Q of +547 mb (Stone, IAEA, INDC(NDS)-0833, 2021). A site's number counts its element's sites in the structure's order.", "At Au1 the isomer shift comes out as +2.28 mm/s.", "At Au2 the isomer shift comes out as +2.65 mm/s.", "At Au2, a coarser mesh of k-points changes the quadrupole splitting by 0.08 mm/s.", "By Löwdin's projections in the DFT code, Au1's d orbitals hold 9.68 electrons, and dxy + dx²−y² − (dxz + dyz)/2 − dz² is −0.01, with z along the axis of Vzz; Au2's d orbitals hold 9.68 electrons, and dxy + dx²−y² − (dxz + dyz)/2 − dz² is 0.00, with z along the axis of Vzz. These counts move charge from anions to cations, so they compare only between sites with like neighbours, and to about 0.03 electron. A positive imbalance makes Vzz more positive, but uneven p orbitals, which aren't counted, often outweigh it.", "The isomer shift is against a source in Pt, from the density at the nucleus by a straight line that is fitted to the measured shifts of 12 sites. It misses those by nearly a fifth of their range, so the shift isn't given as a value."]}, "run_times": {"this_property": ["r²SCAN single point with electric field gradients (11 atoms, 896 k-points): 4.2 min on 4 vCPUs (Intel Xeon).", "r²SCAN single point with electric field gradients on a coarser k-mesh as a check (11 atoms, 539 k-points): 49 s on 4 vCPUs (Intel Xeon).", "r²SCAN single point (11 atoms, 539 k-points): 67 s on 4 vCPUs (AMD EPYC).", "Together these used 24 vCPU-minutes."]}}